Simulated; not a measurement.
{"formula": "Ba5Sr4In4", "space_group": "I4/m", "property": "surface energy and work function", "of": {"face": "(1 1 0)", "terminations": ["In, with Sr at 0.45 Å beneath it as cut", "Ba, with Ba at 0.23 Å beneath it as cut"]}, "method": {"name": "r²SCAN on a slab", "program": "dft", "known_error": "In our r²SCAN tests on four faces of Fe and Ni, work functions were 0.25 to 1.0 eV too low, and Fe's mean surface energy matched measurement; other magnets' are untested."}, "notes": ["The slab was started in the crystal's magnetic order, and no other was tried at the face.", "The surface stress is rough: in our test on one face of a metal, it went from 0.8 to 1.9 N/m with the mesh and the thickness.", "The slab's two sides differ, so its energy and stress are their means, and any pair of numbers is in the order of the terminations.", "The slab is bare and stoichiometric. A learned potential (PET-OMat) chose its cut and starting positions, from which r²SCAN relaxed it, with its middle held. A reconstruction may have been missed, and no other thickness was tried."], "caution": "The crystal's structure or ground state is in some doubt; see the notes after the results.", "structure": {"cell": {"a": 13.822, "c": 5.928}, "sites": [["Ba", "2a", 0, 0, 0], ["Ba", "8h", 0.1149, 0.3733, 0], ["Sr", "8h", 0.3143, 0.6095, 0], ["In", "8h", 0.1042, 0.7627, 0]], "relaxed_in": "r²SCAN", "starting_structure": "a calculated one, made by putting other elements into a structure from the Materials Project or the Crystallography Open Database and relaxing it with the learned potential PET-OMat", "slab": {"atoms": 26, "thickness_A": 19.5, "surface_cell": {"a": 5.93, "b": 10.21, "gamma": 73.1}}}, "values": {"mean_surface_energy_J_per_m2": 0.46, "work_function_eV": [2.39, 2.12], "mean_tensile_surface_stress_averaged_over_directions_N_per_m": 0.6, "outer_atoms_move_out_from_slab_middle_A": [{"In": -0.73}, {"Ba": 0.11}]}, "ground_state": {"method": "r²SCAN", "program": "dft", "energy_above_hull_meV_per_atom": 21, "magnetic_order": "ferromagnetic", "kind_of_order_is_decided_in_this_method": false}, "notes_on_the_results": {"notes": ["The cut breaks 6.9 Ba–Ba (4.47 Å), 6.9 Ba–In (3.56 to 4.09 Å), 6.9 Ba–Sr (3.89 to 4.27 Å) and 3.5 Sr–In (3.59 Å) bonds per nm², for the two new faces together.", "Another cut of this face gives 0.47 J/m², as the mean of its two sides.", "Another cut of this face gives 0.56 J/m².", "The remaining notes are on the crystal's structure and ground state.", "The magnetic order is undecided, since a rougher run with opposed spins, which are slight within the atomic spheres, ended near or below parallel spins and wasn't followed up. DFT often gives a metal weak moments that the real one lacks, so this one's may not be real."]}, "run_times": {"this_property": ["The learned potential PET-OMat, first guess at the structure, which DFT may not use (13 atoms): 15 s on 4 vCPUs (Intel Xeon).", "The learned potential PET-OMat, screening and relaxations of candidate slabs, 3 runs (at most 96 atoms): from 47 s (1 face) to 3.2 min (13 faces) on 16 vCPUs (AMD EPYC), summing to 5.2 min.", "r²SCAN relaxation in a fixed cell, 6 runs (spin-polarised, cell with vacuum): from 5.8 min (26 atoms, 28 k-points, 5 steps) to 21 min (26 atoms, 28 k-points, 7 steps) on 16 vCPUs, summing to 84 min.", "r²SCAN single point, 10 runs (spin-polarised): from 2.6 min (13 atoms, 400 k-points) to 27 min (26 atoms, 60 k-points, cell with vacuum) on 16 vCPUs (Intel Xeon), summing to 1.9 h.", "Together these used 54 vCPU-hours.", "These runs were for 6 cuts of its faces together."]}}